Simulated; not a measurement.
{"material": "amorphous Zr₀.₉La₀.₁O₁.₉₅ on 4H-SiC", "family": "amorphous insulators on GaN and silicon carbide", "design": {"channel": "4H-SiC", "host": "Zr", "guest": "La", "share": 0.1, "nitrogen": 0}, "what": "one periodic stack of amorphous Zr₀.₉La₀.₁O₁.₉₅ and 4H-SiC(0001), with two interfaces", "formula": "La4Zr31C120H24O80Si120", "method": "Quenched from the melt with the learned potential PET-MAD, and partly relaxed in r²SCAN with the channel's inner planes held. The barriers use this stack's line-up, HSE06 edges for the channel, and dielectric-dependent PBE0 edges for the vibrating glass. The channel is two mirrored halves, whose backs are capped with hydrogen and face each other across a gap.", "check_against_measurements": {"summary": "Barriers for holes were compared with 18 photoemission values from three groups, mostly of simple oxides on GaN. A change of insulator within one group's values was 0.63 eV off, against 1.03 eV for predicting no change, but among the metal oxides alone it was hardly better than predicting no change. Barriers for electrons failed the same check (1.6 eV off, no better than no change), and oxynitrides, the interface's own dipole and the other properties are unchecked.", "properties": {"barrier for holes": {"bar": "missed, with an error in a change of 0.63 eV, where 0.5 was allowed and predicting no change gives 1.03", "least_change_taken_as_resolved": "0.65 eV"}}, "failed": {"barrier for electrons": "an error in a change of 1.63 eV, against a bar of 0.50 and 1.60 for predicting no change"}}, "known_limit": "Against 12 measured cases on GaN and SiC, ten of this method's conduction edges were within about 0.8 eV, as often high as low. MgO's was about 3 eV too low, and that of an oxide of Al and Ti 1.5 eV too high. So a change in the barrier for electrons between insulators was no better than predicting none.", "caveats": ["By our own rule, a cell is partly crystallised if its cations' strongest Bragg peak is over half a perfect crystal's. Glassy ones have 0.15 to 0.4 of it, and some lie between.", "The hybrid's gaps of these glasses can miss those of real films by about 2 eV either way. Silica's is 9.9 eV against a measured 8.9 (Afanas'ev and Stesmans, 2000), and MgO's barriers on GaN are 2.3 eV for holes and 0.1 for electrons, against a measured 1.2 and 2.8 (Supardan and colleagues, 2019)."], "quench_ps": 13.8, "partly_crystallised": false, "strongest_bragg_peak_of_the_cations": 0.257, "barriers_ev": {"electrons": 0.265, "holes": 2.163}, "r2scan_gap_at_one_k_point_ev": 2.605, "largest_force_left_ev_angstrom": 0.085, "structure_from_learned_potential": {"lattice_angstrom": [[9.228, 5.328, 0.0], [-9.228, 5.328, 0.0], [0.0, 0.0, 46.474]], "sites_fractional": [["Si", 0.9939, 0.5023, 0.59], ["Si", 0.161, 0.8309, 0.5925], ["Si", 0.9994, 0.9991, 0.5898], ["Si", 0.1651, 0.3277, 0.5889], ["Si", 0.3271, 0.6634, 0.5905], ["Si", 0.3325, 0.1662, 0.5899], ["Si", 0.4971, 0.5008, 0.5883], ["Si", 0.6634, 0.8339, 0.5907], ["Si", 0.5014, 0.0025, 0.5905], ["Si", 0.6623, 0.3355, 0.5905], ["Si", 0.8319, 0.6701, 0.59], ["Si", 0.831, 0.1709, 0.5902], ["C", 0.1633, 0.6675, 0.5769], ["C", 0.331, 0.9974, 0.5779], ["C", 0.1649, 0.163, 0.5757], ["C", 0.3291, 0.4987, 0.576], ["C", 0.4965, 0.8322, 0.5773], ["C", 0.4972, 0.3331, 0.576], ["C", 0.6651, 0.6692, 0.5764], ["C", 0.8322, 0.002, 0.5774], ["C", 0.6655, 0.1697, 0.5765], ["C", 0.8281, 0.5012, 0.5765], ["C", 0.9994, 0.8344, 0.5765], ["C", 0.9991, 0.3349, 0.5769], ["Si", 0.1662, 0.6673, 0.5361], ["Si", 0.3325, 0.9989, 0.5364], ["Si", 0.1663, 0.1657, 0.5353], ["Si", 0.3323, 0.4999, 0.5354], ["Si", 0.4992, 0.833, 0.5361], ["Si", 0.4997, 0.333, 0.5355], ["Si", 0.6667, 0.6675, 0.5356], ["Si", 0.8332, 0.0004, 0.536], ["Si", 0.6665, 0.1674, 0.5357], ["Si", 0.8322, 0.5001, 0.5358], ["Si", 0.0004, 0.8336, 0.5358], ["Si", 0.9997, 0.3337, 0.5358], ["C", 0.1667, 0.5, 0.5221], ["C", 0.3333, 0.8333, 0.5221], ["C", 0.1667, 1.0, 0.5221], ["C", 0.3333, 0.3333, 0.5221], ["C", 0.5, 0.6667, 0.5221], ["C", 0.5, 0.1667, 0.5221], ["C", 0.6667, 0.5, 0.5221], ["C", 0.8333, 0.8333, 0.5221], ["C", 0.6667, 1.0, 0.5221], ["C", 0.8333, 0.3333, 0.5221], ["C", 0.0, 0.6667, 0.5221], ["C", 0.0, 0.1667, 0.5221], ["Si", 0.1667, 0.5, 0.4813], ["Si", 0.3333, 0.8333, 0.4813], ["Si", 0.1667, 1.0, 0.4813], ["Si", 0.3333, 0.3333, 0.4813], ["Si", 0.5, 0.6667, 0.4813], ["Si", 0.5, 0.1667, 0.4813], ["Si", 0.6667, 0.5, 0.4813], ["Si", 0.8333, 0.8333, 0.4813], ["Si", 0.6667, 1.0, 0.4813], ["Si", 0.8333, 0.3333, 0.4813], ["Si", 0.0, 0.6667, 0.4813], ["Si", 0.0, 0.1667, 0.4813], ["C", 0.1667, 0.6667, 0.4677], ["C", 0.3333, 0.0, 0.4677], ["C", 0.1667, 0.1667, 0.4677], ["C", 0.3333, 0.5, 0.4677], ["C", 0.5, 0.8333, 0.4677], ["C", 0.5, 0.3333, 0.4677], ["C", 0.6667, 0.6667, 0.4677], ["C", 0.8333, 0.0, 0.4677], ["C", 0.6667, 0.1667, 0.4677], ["C", 0.8333, 0.5, 0.4677], ["C", 0.0, 0.8333, 0.4677], ["C", 0.0, 0.3333, 0.4677], ["Si", 0.1667, 0.6667, 0.4271], ["Si", 0.3333, 0.0, 0.4271], ["Si", 0.1667, 0.1667, 0.4271], ["Si", 0.3333, 0.5, 0.4271], ["Si", 0.5, 0.8333, 0.4271], ["Si", 0.5, 0.3333, 0.4271], ["Si", 0.6667, 0.6667, 0.4271], ["Si", 0.8333, 0.0, 0.4271], ["Si", 0.6667, 0.1667, 0.4271], ["Si", 0.8333, 0.5, 0.4271], ["Si", 0.0, 0.8333, 0.4271], ["Si", 0.0, 0.3333, 0.4271], ["C", 1.0, 0.5, 0.4137], ["C", 0.1667, 0.8333, 0.4137], ["C", 0.0, 0.0, 0.4137], ["C", 0.1667, 0.3333, 0.4137], ["C", 0.3333, 0.6667, 0.4137], ["C", 0.3333, 0.1667, 0.4137], ["C", 0.5, 0.5, 0.4137], ["C", 0.6667, 0.8333, 0.4137], ["C", 0.5, 1.0, 0.4137], ["C", 0.6667, 0.3333, 0.4137], ["C", 0.8333, 0.6667, 0.4137], ["C", 0.8333, 0.1667, 0.4137], ["Si", 1.0, 0.5, 0.373], ["Si", 0.1667, 0.8333, 0.373], ["Si", 0.0, 0.0, 0.373], ["Si", 0.1667, 0.3333, 0.373], ["Si", 0.3333, 0.6667, 0.373], ["Si", 0.3333, 0.1667, 0.373], ["Si", 0.5, 0.5, 0.373], ["Si", 0.6667, 0.8333, 0.373], ["Si", 0.5, 1.0, 0.373], ["Si", 0.6667, 0.3333, 0.373], ["Si", 0.8333, 0.6667, 0.373], ["Si", 0.8333, 0.1667, 0.373], ["C", 0.1667, 0.6667, 0.3594], ["C", 0.3333, 0.0, 0.3594], ["C", 0.1667, 0.1667, 0.3594], ["C", 0.3333, 0.5, 0.3594], ["C", 0.5, 0.8333, 0.3594], ["C", 0.5, 0.3333, 0.3594], ["C", 0.6667, 0.6667, 0.3594], ["C", 0.8333, 0.0, 0.3594], ["C", 0.6667, 0.1667, 0.3594], ["C", 0.8333, 0.5, 0.3594], ["C", 0.0, 0.8333, 0.3594], ["C", 0.0, 0.3333, 0.3594], ["H", 0.1667, 0.6667, 0.3364], ["H", 0.3333, 0.0, 0.3364], ["H", 0.1667, 0.1667, 0.3364], ["H", 0.3333, 0.5, 0.3364], ["H", 0.5, 0.8333, 0.3364], ["H", 0.5, 0.3333, 0.3364], ["H", 0.6667, 0.6667, 0.3364], ["H", 0.8333, 0.0, 0.3364], ["H", 0.6667, 0.1667, 0.3364], ["H", 0.8333, 0.5, 0.3364], ["H", 0.0, 0.8333, 0.3364], ["H", 0.0, 0.3333, 0.3364], ["Si", 0.0003, 0.5049, 0.9991], ["Si", 0.1688, 0.838, 0.001], ["Si", 0.0031, 0.0027, 0.9992], ["Si", 0.1702, 0.3375, 0.9977], ["Si", 0.3364, 0.6725, 0.9998], ["Si", 0.3373, 0.171, 0.9995], ["Si", 0.5034, 0.5086, 0.0001], ["Si", 0.6686, 0.8378, 0.0008], ["Si", 0.5051, 0.0045, 0.0011], ["Si", 0.6708, 0.3371, 0.0007], ["Si", 0.8313, 0.6683, 0.0008], ["Si", 0.8385, 0.1725, 0.9991], ["C", 0.1679, 0.6697, 0.0131], ["C", 0.3365, 0.0051, 0.0137], ["C", 0.17, 0.1711, 0.0123], ["C", 0.334, 0.5035, 0.0128], ["C", 0.5013, 0.8366, 0.0142], ["C", 0.5022, 0.3383, 0.0128], ["C", 0.6676, 0.6708, 0.0144], ["C", 0.8374, 0.0049, 0.0128], ["C", 0.6715, 0.1708, 0.0139], ["C", 0.8355, 0.5033, 0.0139], ["C", 0.0004, 0.8357, 0.0135], ["C", 0.0052, 0.3395, 0.0123], ["Si", 0.1666, 0.6667, 0.054], ["Si", 0.3338, 0.0011, 0.0543], ["Si", 0.1673, 0.1677, 0.0536], ["Si", 0.333, 0.5003, 0.0538], ["Si", 0.5, 0.8336, 0.0544], ["Si", 0.5001, 0.3341, 0.0539], ["Si", 0.6666, 0.6671, 0.0545], ["Si", 0.8343, 0.0011, 0.0538], ["Si", 0.6679, 0.1674, 0.0543], ["Si", 0.8339, 0.5003, 0.0543], ["Si", 0.9998, 0.8337, 0.0541], ["Si", 0.0012, 0.3346, 0.0535], ["C", 0.1667, 0.5, 0.0676], ["C", 0.3333, 0.8333, 0.0676], ["C", 0.1667, 1.0, 0.0676], ["C", 0.3333, 0.3333, 0.0676], ["C", 0.5, 0.6667, 0.0676], ["C", 0.5, 0.1667, 0.0676], ["C", 0.6667, 0.5, 0.0676], ["C", 0.8333, 0.8333, 0.0676], ["C", 0.6667, 1.0, 0.0676], ["C", 0.8333, 0.3333, 0.0676], ["C", 0.0, 0.6667, 0.0676], ["C", 0.0, 0.1667, 0.0676], ["Si", 0.1667, 0.5, 0.1084], ["Si", 0.3333, 0.8333, 0.1084], ["Si", 0.1667, 1.0, 0.1084], ["Si", 0.3333, 0.3333, 0.1084], ["Si", 0.5, 0.6667, 0.1084], ["Si", 0.5, 0.1667, 0.1084], ["Si", 0.6667, 0.5, 0.1084], ["Si", 0.8333, 0.8333, 0.1084], ["Si", 0.6667, 1.0, 0.1084], ["Si", 0.8333, 0.3333, 0.1084], ["Si", 0.0, 0.6667, 0.1084], ["Si", 0.0, 0.1667, 0.1084], ["C", 0.1667, 0.6667, 0.1219], ["C", 0.3333, 0.0, 0.1219], ["C", 0.1667, 0.1667, 0.1219], ["C", 0.3333, 0.5, 0.1219], ["C", 0.5, 0.8333, 0.1219], ["C", 0.5, 0.3333, 0.1219], ["C", 0.6667, 0.6667, 0.1219], ["C", 0.8333, 0.0, 0.1219], ["C", 0.6667, 0.1667, 0.1219], ["C", 0.8333, 0.5, 0.1219], ["C", 0.0, 0.8333, 0.1219], ["C", 0.0, 0.3333, 0.1219], ["Si", 0.1667, 0.6667, 0.1625], ["Si", 0.3333, 0.0, 0.1625], ["Si", 0.1667, 0.1667, 0.1625], ["Si", 0.3333, 0.5, 0.1625], ["Si", 0.5, 0.8333, 0.1625], ["Si", 0.5, 0.3333, 0.1625], ["Si", 0.6667, 0.6667, 0.1625], ["Si", 0.8333, 0.0, 0.1625], ["Si", 0.6667, 0.1667, 0.1625], ["Si", 0.8333, 0.5, 0.1625], ["Si", 0.0, 0.8333, 0.1625], ["Si", 0.0, 0.3333, 0.1625], ["C", 1.0, 0.5, 0.176], ["C", 0.1667, 0.8333, 0.176], ["C", 0.0, 0.0, 0.176], ["C", 0.1667, 0.3333, 0.176], ["C", 0.3333, 0.6667, 0.176], ["C", 0.3333, 0.1667, 0.176], ["C", 0.5, 0.5, 0.176], ["C", 0.6667, 0.8333, 0.176], ["C", 0.5, 1.0, 0.176], ["C", 0.6667, 0.3333, 0.176], ["C", 0.8333, 0.6667, 0.176], ["C", 0.8333, 0.1667, 0.176], ["Si", 1.0, 0.5, 0.2167], ["Si", 0.1667, 0.8333, 0.2167], ["Si", 0.0, 0.0, 0.2167], ["Si", 0.1667, 0.3333, 0.2167], ["Si", 0.3333, 0.6667, 0.2167], ["Si", 0.3333, 0.1667, 0.2167], ["Si", 0.5, 0.5, 0.2167], ["Si", 0.6667, 0.8333, 0.2167], ["Si", 0.5, 1.0, 0.2167], ["Si", 0.6667, 0.3333, 0.2167], ["Si", 0.8333, 0.6667, 0.2167], ["Si", 0.8333, 0.1667, 0.2167], ["C", 0.1667, 0.6667, 0.2303], ["C", 0.3333, 0.0, 0.2303], ["C", 0.1667, 0.1667, 0.2303], ["C", 0.3333, 0.5, 0.2303], ["C", 0.5, 0.8333, 0.2303], ["C", 0.5, 0.3333, 0.2303], ["C", 0.6667, 0.6667, 0.2303], ["C", 0.8333, 0.0, 0.2303], ["C", 0.6667, 0.1667, 0.2303], ["C", 0.8333, 0.5, 0.2303], ["C", 0.0, 0.8333, 0.2303], ["C", 0.0, 0.3333, 0.2303], ["H", 0.1667, 0.6667, 0.2533], ["H", 0.3333, 0.0, 0.2533], ["H", 0.1667, 0.1667, 0.2533], ["H", 0.3333, 0.5, 0.2533], ["H", 0.5, 0.8333, 0.2533], ["H", 0.5, 0.3333, 0.2533], ["H", 0.6667, 0.6667, 0.2533], ["H", 0.8333, 0.0, 0.2533], ["H", 0.6667, 0.1667, 0.2533], ["H", 0.8333, 0.5, 0.2533], ["H", 0.0, 0.8333, 0.2533], ["H", 0.0, 0.3333, 0.2533], ["Zr", 0.5305, 0.4604, 0.6613], ["O", 0.2742, 0.7976, 0.7058], ["O", 0.1508, 0.5177, 0.9172], ["O", 0.4516, 0.0524, 0.6759], ["Zr", 0.9763, 0.3143, 0.9317], ["O", 0.9631, 0.4213, 0.8002], ["O", 0.7064, 0.5809, 0.7315], ["Zr", 0.8666, 0.9673, 0.882], ["Zr", 0.9504, 0.6124, 0.7955], ["O", 0.1307, 0.4651, 0.7043], ["O", 0.0193, 0.0012, 0.9642], ["O", 0.0729, 0.7407, 0.8281], ["O", 0.4248, 0.8816, 0.7923], ["O", 0.7866, 0.117, 0.739], ["O", 0.9714, 0.1485, 0.7992], ["O", 0.497, 0.0443, 0.839], ["Zr", 0.6441, 0.1902, 0.6567], ["O", 0.0761, 0.5139, 0.8614], ["O", 0.7708, 0.0086, 0.8476], ["O", 0.5142, 0.0177, 0.9662], ["O", 0.6856, 0.8558, 0.797], ["O", 0.6818, 0.0166, 0.6756], ["O", 0.3288, 0.1682, 0.6251], ["O", 0.3735, 0.3938, 0.7776], ["O", 0.858, 0.8737, 0.6795], ["O", 0.985, 0.6408, 0.6929], ["Zr", 0.11, 0.6221, 0.7238], ["O", 0.9945, 0.5112, 0.963], ["Zr", 0.2661, 0.5825, 0.8773], ["O", 0.1272, 0.0107, 0.7975], ["O", 0.0586, 0.1043, 0.8509], ["O", 0.7456, 0.5993, 0.6765], ["O", 0.1776, 0.3372, 0.9615], ["Zr", 0.9764, 0.778, 0.6578], ["Zr", 0.5894, 0.9619, 0.7572], ["O", 0.4146, 0.7941, 0.9122], ["Zr", 0.9506, 0.2587, 0.7102], ["O", 0.3308, 0.3274, 0.6758], ["Zr", 0.5398, 0.7283, 0.9326], ["O", 0.0924, 0.6891, 0.7634], ["O", 0.3169, 0.6537, 0.626], ["La", 0.9756, 0.2871, 0.8453], ["O", 0.1507, 0.9762, 0.678], ["La", 0.6118, 0.6036, 0.7761], ["O", 0.0184, 0.9153, 0.8977], ["O", 0.7014, 0.8296, 0.9057], ["O", 0.4931, 0.3042, 0.8536], ["La", 0.4439, 0.8271, 0.6614], ["O", 0.6597, 0.8335, 0.9663], ["O", 0.6732, 0.3363, 0.9655], ["Zr", 0.522, 0.1602, 0.938], ["La", 0.1143, 0.4504, 0.6524], ["Zr", 0.3231, 0.0106, 0.7091], ["O", 0.7156, 0.4566, 0.7963], ["Zr", 0.0014, 0.7379, 0.8727], ["O", 0.0096, 0.1829, 0.675], ["Zr", 0.9037, 0.2534, 0.7741], ["O", 0.8187, 0.3514, 0.9167], ["O", 0.8365, 0.3213, 0.6817], ["O", 0.855, 0.1882, 0.9643], ["O", 0.1755, 0.8453, 0.9659], ["O", 0.9471, 0.1734, 0.9007], ["Zr", 0.6606, 0.346, 0.8803], ["O", 0.5693, 0.1308, 0.897], ["Zr", 0.1362, 0.9768, 0.9337], ["Zr", 0.9137, 0.9332, 0.8134], ["O", 0.6501, 0.3311, 0.6262], ["Zr", 0.2151, 0.205, 0.7685], ["O", 0.2423, 0.1884, 0.9085], ["O", 0.3454, 0.175, 0.9629], ["O", 0.0204, 0.7141, 0.9231], ["O", 0.6886, 0.133, 0.7925], ["O", 0.6074, 0.7917, 0.7384], ["Zr", 0.827, 0.0076, 0.6508], ["O", 0.2012, 0.759, 0.8855], ["O", 0.2614, 0.1188, 0.7364], ["O", 0.4984, 0.5202, 0.9646], ["O", 0.0008, 0.9995, 0.6266], ["O", 0.8627, 0.7472, 0.7909], ["O", 0.1404, 0.8211, 0.6281], ["O", 0.4969, 0.5038, 0.623], ["O", 0.9009, 0.4177, 0.7358], ["Zr", 0.6908, 0.7291, 0.7046], ["O", 0.5945, 0.3254, 0.6841], ["Zr", 0.3971, 0.9436, 0.8786], ["O", 0.2468, 0.3922, 0.8609], ["Zr", 0.833, 0.5347, 0.9352], ["O", 0.8145, 0.6531, 0.966], ["O", 0.43, 0.7796, 0.855], ["Zr", 0.3666, 0.3691, 0.9345], ["O", 0.7543, 0.3104, 0.8475], ["O", 0.5194, 0.0138, 0.6257], ["O", 0.0703, 0.2637, 0.7474], ["O", 0.826, 0.174, 0.6264], ["O", 0.3409, 0.6838, 0.9644], ["Zr", 0.2817, 0.9561, 0.8119], ["Zr", 0.606, 0.2584, 0.8139], ["O", 0.8806, 0.8202, 0.8513], ["Zr", 0.2151, 0.7213, 0.9336], ["O", 0.6679, 0.8472, 0.6263], ["Zr", 0.5763, 0.9138, 0.825], ["O", 0.4775, 0.0259, 0.737], ["O", 0.404, 0.1555, 0.7973], ["O", 0.518, 0.6362, 0.6806], ["O", 0.3221, 0.9798, 0.9207], ["O", 0.5493, 0.3584, 0.9196], ["O", 0.8417, 0.6868, 0.6249], ["O", 0.1638, 0.3067, 0.6241], ["Zr", 0.2612, 0.2092, 0.8647], ["O", 0.8083, 0.5647, 0.8887], ["Zr", 0.778, 0.4643, 0.7042], ["Zr", 0.1892, 0.1565, 0.6546], ["O", 0.2568, 0.0007, 0.8558], ["O", 0.9843, 0.504, 0.6248], ["O", 0.4116, 0.5352, 0.9099]]}, "structure_after_r2scan": {"lattice_angstrom": [[9.228, 5.328, 0.0], [-9.228, 5.328, 0.0], [0.0, 0.0, 46.474]], "sites_fractional": [["Si", 0.9933, 0.5024, 0.5899], ["Si", 0.1607, 0.8289, 0.5915], ["Si", 0.9996, 0.9976, 0.5891], ["Si", 0.1667, 0.3262, 0.5893], ["Si", 0.3252, 0.6598, 0.5904], ["Si", 0.3321, 0.1639, 0.5894], ["Si", 0.4974, 0.4986, 0.5882], ["Si", 0.6623, 0.8306, 0.5899], ["Si", 0.5004, 0.9986, 0.5904], ["Si", 0.6612, 0.3321, 0.5907], ["Si", 0.8311, 0.6683, 0.5896], ["Si", 0.8311, 0.1678, 0.5904], ["C", 0.1628, 0.6654, 0.5765], ["C", 0.3312, 0.9958, 0.5775], ["C", 0.1651, 0.1619, 0.5754], ["C", 0.3295, 0.4968, 0.5761], ["C", 0.4951, 0.8291, 0.5771], ["C", 0.4972, 0.3312, 0.5759], ["C", 0.6646, 0.6668, 0.576], ["C", 0.8316, 0.9997, 0.5771], ["C", 0.6654, 0.1672, 0.5767], ["C", 0.8269, 0.4988, 0.5765], ["C", 0.9986, 0.8325, 0.576], ["C", 0.9995, 0.3339, 0.5776], ["Si", 0.1661, 0.6668, 0.5359], ["Si", 0.3326, 0.9986, 0.5362], ["Si", 0.1664, 0.1656, 0.5352], ["Si", 0.3323, 0.4995, 0.5355], ["Si", 0.4987, 0.8322, 0.536], ["Si", 0.4997, 0.3327, 0.5355], ["Si", 0.6666, 0.667, 0.5355], ["Si", 0.833, 0.0, 0.5359], ["Si", 0.6666, 0.1671, 0.5359], ["Si", 0.8318, 0.4996, 0.5358], ["Si", 0.0002, 0.8332, 0.5356], ["Si", 1.0, 0.3336, 0.5361], ["C", 0.1667, 0.5, 0.5221], ["C", 0.3333, 0.8333, 0.5221], ["C", 0.1667, 1.0, 0.5221], ["C", 0.3333, 0.3333, 0.5221], ["C", 0.5, 0.6667, 0.5221], ["C", 0.5, 0.1667, 0.5221], ["C", 0.6667, 0.5, 0.5221], ["C", 0.8333, 0.8333, 0.5221], ["C", 0.6667, 1.0, 0.5221], ["C", 0.8333, 0.3333, 0.5221], ["C", 0.0, 0.6667, 0.5221], ["C", 0.0, 0.1667, 0.5221], ["Si", 0.1667, 0.5, 0.4813], ["Si", 0.3333, 0.8333, 0.4813], ["Si", 0.1667, 1.0, 0.4813], ["Si", 0.3333, 0.3333, 0.4813], ["Si", 0.5, 0.6667, 0.4813], ["Si", 0.5, 0.1667, 0.4813], ["Si", 0.6667, 0.5, 0.4813], ["Si", 0.8333, 0.8333, 0.4813], ["Si", 0.6667, 1.0, 0.4813], ["Si", 0.8333, 0.3333, 0.4813], ["Si", 0.0, 0.6667, 0.4813], ["Si", 0.0, 0.1667, 0.4813], ["C", 0.1667, 0.6667, 0.4677], ["C", 0.3333, 0.0, 0.4677], ["C", 0.1667, 0.1667, 0.4677], ["C", 0.3333, 0.5, 0.4677], ["C", 0.5, 0.8333, 0.4677], ["C", 0.5, 0.3333, 0.4677], ["C", 0.6667, 0.6667, 0.4677], ["C", 0.8333, 0.0, 0.4677], ["C", 0.6667, 0.1667, 0.4677], ["C", 0.8333, 0.5, 0.4677], ["C", 0.0, 0.8333, 0.4677], ["C", 0.0, 0.3333, 0.4677], ["Si", 0.1667, 0.6667, 0.4271], ["Si", 0.3333, 0.0, 0.4271], ["Si", 0.1667, 0.1667, 0.4271], ["Si", 0.3333, 0.5, 0.4271], ["Si", 0.5, 0.8333, 0.4271], ["Si", 0.5, 0.3333, 0.4271], ["Si", 0.6667, 0.6667, 0.4271], ["Si", 0.8333, 0.0, 0.4271], ["Si", 0.6667, 0.1667, 0.4271], ["Si", 0.8333, 0.5, 0.4271], ["Si", 0.0, 0.8333, 0.4271], ["Si", 0.0, 0.3333, 0.4271], ["C", 1.0, 0.5, 0.4137], ["C", 0.1667, 0.8333, 0.4137], ["C", 0.0, 0.0, 0.4137], ["C", 0.1667, 0.3333, 0.4137], ["C", 0.3333, 0.6667, 0.4137], ["C", 0.3333, 0.1667, 0.4137], ["C", 0.5, 0.5, 0.4137], ["C", 0.6667, 0.8333, 0.4137], ["C", 0.5, 1.0, 0.4137], ["C", 0.6667, 0.3333, 0.4137], ["C", 0.8333, 0.6667, 0.4137], ["C", 0.8333, 0.1667, 0.4137], ["Si", 1.0, 0.5, 0.373], ["Si", 0.1667, 0.8333, 0.373], ["Si", 0.0, 0.0, 0.373], ["Si", 0.1667, 0.3333, 0.373], ["Si", 0.3333, 0.6667, 0.373], ["Si", 0.3333, 0.1667, 0.373], ["Si", 0.5, 0.5, 0.373], ["Si", 0.6667, 0.8333, 0.373], ["Si", 0.5, 1.0, 0.373], ["Si", 0.6667, 0.3333, 0.373], ["Si", 0.8333, 0.6667, 0.373], ["Si", 0.8333, 0.1667, 0.373], ["C", 0.1667, 0.6667, 0.3594], ["C", 0.3333, 0.0, 0.3594], ["C", 0.1667, 0.1667, 0.3594], ["C", 0.3333, 0.5, 0.3594], ["C", 0.5, 0.8333, 0.3594], ["C", 0.5, 0.3333, 0.3594], ["C", 0.6667, 0.6667, 0.3594], ["C", 0.8333, 0.0, 0.3594], ["C", 0.6667, 0.1667, 0.3594], ["C", 0.8333, 0.5, 0.3594], ["C", 0.0, 0.8333, 0.3594], ["C", 0.0, 0.3333, 0.3594], ["H", 0.1667, 0.6667, 0.3364], ["H", 0.3333, 0.0, 0.3364], ["H", 0.1667, 0.1667, 0.3364], ["H", 0.3333, 0.5, 0.3364], ["H", 0.5, 0.8333, 0.3364], ["H", 0.5, 0.3333, 0.3364], ["H", 0.6667, 0.6667, 0.3364], ["H", 0.8333, 0.0, 0.3364], ["H", 0.6667, 0.1667, 0.3364], ["H", 0.8333, 0.5, 0.3364], ["H", 0.0, 0.8333, 0.3364], ["H", 0.0, 0.3333, 0.3364], ["Si", 0.0003, 0.5019, 0.999], ["Si", 0.1686, 0.8345, 0.0009], ["Si", 0.0028, 0.9999, 0.9992], ["Si", 0.1699, 0.3343, 0.9978], ["Si", 0.3362, 0.6696, 0.9999], ["Si", 0.3367, 0.1674, 0.9996], ["Si", 0.5033, 0.5058, 1.0], ["Si", 0.6686, 0.8355, 0.0007], ["Si", 0.5045, 0.0012, 0.0012], ["Si", 0.6702, 0.3341, 0.0004], ["Si", 0.8315, 0.6658, 0.0004], ["Si", 0.8376, 0.1691, 0.9991], ["C", 0.1678, 0.667, 0.013], ["C", 0.3359, 0.0019, 0.0136], ["C", 0.1697, 0.1683, 0.0123], ["C", 0.3341, 0.5009, 0.0127], ["C", 0.5014, 0.8341, 0.0141], ["C", 0.5021, 0.3359, 0.0126], ["C", 0.668, 0.6686, 0.014], ["C", 0.8372, 0.0023, 0.0128], ["C", 0.671, 0.1683, 0.0138], ["C", 0.8353, 0.5008, 0.0136], ["C", 0.0004, 0.833, 0.0133], ["C", 0.0046, 0.3366, 0.0121], ["Si", 0.1665, 0.6662, 0.054], ["Si", 0.3336, 0.0006, 0.0542], ["Si", 0.1672, 0.1672, 0.0536], ["Si", 0.333, 0.4998, 0.0537], ["Si", 0.5, 0.8332, 0.0544], ["Si", 0.5001, 0.3337, 0.0538], ["Si", 0.6666, 0.6668, 0.0543], ["Si", 0.8341, 0.0005, 0.0538], ["Si", 0.6678, 0.167, 0.0542], ["Si", 0.8338, 0.4999, 0.0541], ["Si", 0.9997, 0.8331, 0.054], ["Si", 0.0012, 0.3342, 0.0535], ["C", 0.1667, 0.5, 0.0676], ["C", 0.3333, 0.8333, 0.0676], ["C", 0.1667, 1.0, 0.0676], ["C", 0.3333, 0.3333, 0.0676], ["C", 0.5, 0.6667, 0.0676], ["C", 0.5, 0.1667, 0.0676], ["C", 0.6667, 0.5, 0.0676], ["C", 0.8333, 0.8333, 0.0676], ["C", 0.6667, 1.0, 0.0676], ["C", 0.8333, 0.3333, 0.0676], ["C", 0.0, 0.6667, 0.0676], ["C", 0.0, 0.1667, 0.0676], ["Si", 0.1667, 0.5, 0.1084], ["Si", 0.3333, 0.8333, 0.1084], ["Si", 0.1667, 1.0, 0.1084], ["Si", 0.3333, 0.3333, 0.1084], ["Si", 0.5, 0.6667, 0.1084], ["Si", 0.5, 0.1667, 0.1084], ["Si", 0.6667, 0.5, 0.1084], ["Si", 0.8333, 0.8333, 0.1084], ["Si", 0.6667, 1.0, 0.1084], ["Si", 0.8333, 0.3333, 0.1084], ["Si", 0.0, 0.6667, 0.1084], ["Si", 0.0, 0.1667, 0.1084], ["C", 0.1667, 0.6667, 0.1219], ["C", 0.3333, 0.0, 0.1219], ["C", 0.1667, 0.1667, 0.1219], ["C", 0.3333, 0.5, 0.1219], ["C", 0.5, 0.8333, 0.1219], ["C", 0.5, 0.3333, 0.1219], ["C", 0.6667, 0.6667, 0.1219], ["C", 0.8333, 0.0, 0.1219], ["C", 0.6667, 0.1667, 0.1219], ["C", 0.8333, 0.5, 0.1219], ["C", 0.0, 0.8333, 0.1219], ["C", 0.0, 0.3333, 0.1219], ["Si", 0.1667, 0.6667, 0.1625], ["Si", 0.3333, 0.0, 0.1625], ["Si", 0.1667, 0.1667, 0.1625], ["Si", 0.3333, 0.5, 0.1625], ["Si", 0.5, 0.8333, 0.1625], ["Si", 0.5, 0.3333, 0.1625], ["Si", 0.6667, 0.6667, 0.1625], ["Si", 0.8333, 0.0, 0.1625], ["Si", 0.6667, 0.1667, 0.1625], ["Si", 0.8333, 0.5, 0.1625], ["Si", 0.0, 0.8333, 0.1625], ["Si", 0.0, 0.3333, 0.1625], ["C", 1.0, 0.5, 0.176], ["C", 0.1667, 0.8333, 0.176], ["C", 0.0, 0.0, 0.176], ["C", 0.1667, 0.3333, 0.176], ["C", 0.3333, 0.6667, 0.176], ["C", 0.3333, 0.1667, 0.176], ["C", 0.5, 0.5, 0.176], ["C", 0.6667, 0.8333, 0.176], ["C", 0.5, 1.0, 0.176], ["C", 0.6667, 0.3333, 0.176], ["C", 0.8333, 0.6667, 0.176], ["C", 0.8333, 0.1667, 0.176], ["Si", 1.0, 0.5, 0.2167], ["Si", 0.1667, 0.8333, 0.2167], ["Si", 0.0, 0.0, 0.2167], ["Si", 0.1667, 0.3333, 0.2167], ["Si", 0.3333, 0.6667, 0.2167], ["Si", 0.3333, 0.1667, 0.2167], ["Si", 0.5, 0.5, 0.2167], ["Si", 0.6667, 0.8333, 0.2167], ["Si", 0.5, 1.0, 0.2167], ["Si", 0.6667, 0.3333, 0.2167], ["Si", 0.8333, 0.6667, 0.2167], ["Si", 0.8333, 0.1667, 0.2167], ["C", 0.1667, 0.6667, 0.2303], ["C", 0.3333, 0.0, 0.2303], ["C", 0.1667, 0.1667, 0.2303], ["C", 0.3333, 0.5, 0.2303], ["C", 0.5, 0.8333, 0.2303], ["C", 0.5, 0.3333, 0.2303], ["C", 0.6667, 0.6667, 0.2303], ["C", 0.8333, 0.0, 0.2303], ["C", 0.6667, 0.1667, 0.2303], ["C", 0.8333, 0.5, 0.2303], ["C", 0.0, 0.8333, 0.2303], ["C", 0.0, 0.3333, 0.2303], ["H", 0.1667, 0.6667, 0.2533], ["H", 0.3333, 0.0, 0.2533], ["H", 0.1667, 0.1667, 0.2533], ["H", 0.3333, 0.5, 0.2533], ["H", 0.5, 0.8333, 0.2533], ["H", 0.5, 0.3333, 0.2533], ["H", 0.6667, 0.6667, 0.2533], ["H", 0.8333, 0.0, 0.2533], ["H", 0.6667, 0.1667, 0.2533], ["H", 0.8333, 0.5, 0.2533], ["H", 0.0, 0.8333, 0.2533], ["H", 0.0, 0.3333, 0.2533], ["Zr", 0.5366, 0.4413, 0.6595], ["O", 0.2703, 0.7733, 0.7035], ["O", 0.1466, 0.5048, 0.9167], ["O", 0.4504, 0.0344, 0.6757], ["Zr", 0.9739, 0.3024, 0.9317], ["O", 0.9617, 0.4041, 0.7997], ["O", 0.7071, 0.561, 0.7313], ["Zr", 0.8632, 0.9535, 0.8826], ["Zr", 0.9476, 0.5946, 0.7956], ["O", 0.1306, 0.4445, 0.7036], ["O", 0.0184, 0.997, 0.964], ["O", 0.0735, 0.7274, 0.8275], ["O", 0.4197, 0.8623, 0.7929], ["O", 0.7824, 0.0984, 0.7389], ["O", 0.9625, 0.1279, 0.7996], ["O", 0.4924, 0.0248, 0.8392], ["Zr", 0.6438, 0.174, 0.6565], ["O", 0.0857, 0.5005, 0.8588], ["O", 0.7691, 0.9878, 0.847], ["O", 0.5119, 0.0104, 0.9662], ["O", 0.6771, 0.8363, 0.7963], ["O", 0.6827, 0.0037, 0.6746], ["O", 0.3287, 0.1627, 0.6245], ["O", 0.3748, 0.3758, 0.7765], ["O", 0.8556, 0.8536, 0.6779], ["O", 0.9875, 0.6172, 0.6922], ["Zr", 0.1116, 0.6015, 0.7236], ["O", 0.9951, 0.5062, 0.9626], ["Zr", 0.2685, 0.5677, 0.8773], ["O", 0.1213, 0.9899, 0.7971], ["O", 0.0588, 0.0896, 0.8506], ["O", 0.7489, 0.5781, 0.6761], ["O", 0.177, 0.3316, 0.9615], ["Zr", 0.9776, 0.7578, 0.6569], ["Zr", 0.5886, 0.9399, 0.7573], ["O", 0.4141, 0.7835, 0.9124], ["Zr", 0.9522, 0.2387, 0.7106], ["O", 0.3401, 0.3094, 0.6755], ["Zr", 0.5381, 0.7178, 0.9337], ["O", 0.082, 0.6699, 0.7625], ["O", 0.3094, 0.6456, 0.6258], ["La", 0.976, 0.2711, 0.8451], ["O", 0.1487, 0.9582, 0.6772], ["La", 0.608, 0.583, 0.7757], ["O", 0.0183, 0.9077, 0.8981], ["O", 0.6979, 0.8134, 0.9057], ["O", 0.4924, 0.2852, 0.8534], ["La", 0.4466, 0.8085, 0.661], ["O", 0.6606, 0.8316, 0.9661], ["O", 0.6725, 0.3312, 0.965], ["Zr", 0.5198, 0.1516, 0.9383], ["La", 0.0914, 0.4294, 0.652], ["Zr", 0.3191, 0.9869, 0.7081], ["O", 0.711, 0.4349, 0.7957], ["Zr", 0.0033, 0.7307, 0.8737], ["O", 0.0097, 0.1653, 0.6748], ["Zr", 0.9, 0.2347, 0.774], ["O", 0.8177, 0.3413, 0.9166], ["O", 0.8408, 0.3049, 0.6811], ["O", 0.8525, 0.1805, 0.9641], ["O", 0.1736, 0.8369, 0.9656], ["O", 0.9414, 0.1621, 0.8998], ["Zr", 0.6619, 0.3333, 0.8805], ["O", 0.5685, 0.1186, 0.8974], ["Zr", 0.1351, 0.9674, 0.9345], ["Zr", 0.9105, 0.9165, 0.8139], ["O", 0.6468, 0.3235, 0.6266], ["Zr", 0.2189, 0.1827, 0.7685], ["O", 0.2388, 0.1783, 0.9092], ["O", 0.3445, 0.1677, 0.9628], ["O", 0.02, 0.7065, 0.9224], ["O", 0.684, 0.1166, 0.7922], ["O", 0.6078, 0.7734, 0.7374], ["Zr", 0.8281, 0.9921, 0.6503], ["O", 0.2004, 0.7427, 0.8854], ["O", 0.263, 0.1001, 0.7359], ["O", 0.4989, 0.5154, 0.9642], ["O", 0.0028, 0.9988, 0.6255], ["O", 0.8565, 0.7277, 0.7919], ["O", 0.1388, 0.8168, 0.6269], ["O", 0.4992, 0.4999, 0.623], ["O", 0.9042, 0.3961, 0.7355], ["Zr", 0.6927, 0.7088, 0.7042], ["O", 0.5983, 0.3062, 0.6842], ["Zr", 0.3972, 0.9287, 0.8795], ["O", 0.254, 0.3777, 0.8609], ["Zr", 0.8329, 0.5259, 0.9356], ["O", 0.8167, 0.6497, 0.9654], ["O", 0.4292, 0.7617, 0.8554], ["Zr", 0.3632, 0.3594, 0.9351], ["O", 0.7516, 0.2931, 0.8474], ["O", 0.5182, 0.0042, 0.6254], ["O", 0.067, 0.2385, 0.7477], ["O", 0.8286, 0.1676, 0.6266], ["O", 0.3398, 0.6772, 0.9643], ["Zr", 0.2763, 0.9346, 0.8129], ["Zr", 0.6008, 0.2393, 0.8143], ["O", 0.8799, 0.8057, 0.8518], ["Zr", 0.2124, 0.7091, 0.9335], ["O", 0.6659, 0.8395, 0.6256], ["Zr", 0.5718, 0.8946, 0.8252], ["O", 0.4697, 0.9918, 0.7361], ["O", 0.3969, 0.1348, 0.7974], ["O", 0.5242, 0.6196, 0.6796], ["O", 0.3196, 0.9692, 0.9202], ["O", 0.5456, 0.3467, 0.9187], ["O", 0.8384, 0.6839, 0.6246], ["O", 0.167, 0.3044, 0.6244], ["Zr", 0.2599, 0.193, 0.8653], ["O", 0.8112, 0.5525, 0.8882], ["Zr", 0.7795, 0.4446, 0.7046], ["Zr", 0.1899, 0.1445, 0.6548], ["O", 0.2528, 0.9817, 0.8564], ["O", 0.9811, 0.5091, 0.6248], ["O", 0.4088, 0.5244, 0.9102]]}, "definitions": "The barrier for holes is the channel's valence edge less the insulator's, and that for electrons is the insulator's conduction edge less the channel's. By our own rule, the glass's valence edge passes over one filled level for every 20 anions, which in oxides usually puts it 0.2 to 0.7 eV under the highest, and with nitrogen can put it further. Its conduction edge passes over up to as many empty levels that are spread over fewer than ten atoms.", "run_times": ["r²SCAN and HSE06 on the channel's crystal (8 atoms): 8 s on 16 vCPUs (Intel Xeon).", "melt, quench and vibrations of the glass with PET-MAD, 6 runs (103 atoms): 1,222 to 3,414 s each on 4 vCPUs (AMD EPYC, Intel Xeon).", "r²SCAN relaxation of the glass in the DFT code, 6 runs (103 atoms): 112 to 885 s each on 16 vCPUs (AMD EPYC, Intel Xeon).", "levels of the glass in the DFT code, once with HSE06 and twice with dielectric-dependent PBE0, 6 runs (103 atoms): 249 to 346 s each on 16 vCPUs (AMD EPYC, Intel Xeon).", "melt and quench of the insulator on the channel with PET-MAD, 10 runs (283 atoms): 1,343 to 1,985 s each on 16 vCPUs (AMD EPYC).", "r²SCAN relaxation of the stack in the DFT code, 10 runs (379 atoms): 257 to 617 s each on 16 vCPUs (Intel Xeon)."]}